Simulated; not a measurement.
{"formula": "NaEuHfNbO6", "space_group": "F-43m", "property": "magnetic ordering temperature, exchange couplings and magnons", "method": {"name": "r²SCAN+U (U = 5.4 eV on Eu) linear response, with a classical Monte Carlo", "program": "The DFT code and UppASD 6.0.2", "known_error": "It gave 0.5 to 2.9 times the measured one, and came within a quarter for none."}, "notes": ["These values belong to the calculated collinear order, which may well not be the real one, and another order would have others.", "The spins are turned slightly, with all the electrons free to relax, and the energy is mapped on E = −Σ J e·e over pairs of unit vectors, so a positive J favours parallel spins.", "The magnons are from linear spin-wave theory without anisotropy.", "The Curie–Weiss temperature is much rougher than an ordering temperature, and can have the wrong sign where couplings compete.", "A coupling's neighbours are the number of such pairs that an atom of its first site has, on average.", "With the same couplings, quantum spins S would have mean-field and Curie–Weiss temperatures (S + 1)/S times as large as these classical ones.", "The model leaves out the spins' dipolar energy, which matters where they order at a few kelvin.", "With a U the couplings and magnons may still be too strong. Classical spins order too low, which can hide that in the temperature.", "The values leave out spin–orbit coupling.", "The remaining notes are on the crystal's structure and ground state.", "r²SCAN can make the volume of a compound of divalent Eu 5% too small.", "r²SCAN puts europium's filled 4f states too high, so the real gap may be much wider than r²SCAN's.", "r²SCAN can choose the wrong magnetic order, or give one to a crystal that really has none."], "caution": "The crystal's structure or ground state is in some doubt; see the notes after the results.", "structure": {"cell": {"a": 8.07}, "sites": [["Na", "4a", 0, 0, 0], ["Eu", "4b", 0.5, 0.5, 0.5], ["Hf", "4c", 0.25, 0.25, 0.25], ["Nb", "4d", 0.75, 0.75, 0.75], ["O", "24g", 0.5048, 0.25, 0.25]], "relaxed_in": "r²SCAN", "starting_structure": "a calculated one from the Materials Project"}, "values": {"curie_temperature_K": 3.2, "mean_field_temperature_K": 4.0, "curie_weiss_temperature_K": 4.0, "model_keeps_the_order": true, "magnon_bandwidth_meV": 0.39, "spin_wave_stiffness_meV_Å2": 1.6, "exchange_stiffness_pJ_per_m": 0.03, "mean_spins_with_what_they_induce_μB": {"Eu": 7.0}, "chief_couplings": [{"pair": "Eu–Eu", "distance_Å": 5.71, "neighbours": 12, "J_meV": 0.09}]}, "ground_state": {"method": "r²SCAN", "program": "dft", "energy_above_hull_meV_per_atom": 29, "magnetic_order": "ferromagnetic", "kind_of_order_is_decided_in_this_method": false}, "notes_on_the_results": {"notes": ["Europium's couplings are weak, so they can be sensitive to the PAW data, to the U, and to the orbitals on which that acts, which here are orthogonalised pseudo-atomic ones.", "In this calculation it is an insulator.", "All of one atom's couplings add up to: Eu +1.03 meV. The model fades them out between 7 and 14 Å, and each sum is of the faded ones, though the chief couplings are given whole.", "In the model this order is stable against every small turn, so no spiral, canting or other order lies lower.", "The response is on a k-mesh of 125 points, with a smearing of 0.05 eV.", "The remaining notes are on the crystal's structure and ground state.", "The magnetic order is undecided, since the lowest states are too close to rank with confidence."]}, "run_times": {"this_property": ["r²SCAN+U single point (10 atoms, 5×5×5 k-mesh, spin-polarised, light settings): 7 s on 4 vCPUs (AMD EPYC).", "r²SCAN+U single point with exchange couplings (10 atoms, 5×5×5 k-mesh, spin-polarised): 2.9 min on 4 vCPUs (Intel Xeon).", "UppASD, classical Heisenberg Monte Carlo temperature scan with the model's ground state and spin waves (1 spin and 43 couplings per cell, supercells of some thousands of spins): 78 s on 2 vCPUs (Intel Xeon).", "Together these used 15 vCPU-minutes."]}}